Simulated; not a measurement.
{"title": "A matched pair for the selective deposition of Ru: Ru(EtCp)₂, with aniline as the inhibitor, on WC(0001) and on SiOCH", "precursor": "Ru(EtCp)₂ [bis(ethylcyclopentadienyl)ruthenium]", "inhibitor": "aniline", "series": ["Selective deposition: Ru(EtCp)₂ [bis(ethylcyclopentadienyl)ruthenium], after aniline, on two surfaces. The first is each member in turn, and the second is methylated amorphous SiO₂ (a model of SiOCH), with 2.8 Si–CH₃ and 1.4 OH per nm²"], "method": "Plane-wave PAW DFT, on periodic slabs. Learned potentials quenched any glass and proposed the poses and paths, and r²SCAN+rVV10 refined the lowest, so it gives the structures, bond lengths and charges. The other functionals' energies are single points on those structures, with hybrids only where the slab has a gap. A lower pose or path may exist, and only a few sorts of first reaction were searched. On a layer those were up to three sorts at what is left of the surface, and one attack on the inhibitor.", "known_errors": "Such calculations failed our test of whether they predict a measured selectivity. A kinetic rule, which we fixed beforehand, turned their energies into a call of growth on one surface, on the other, or with no selectivity. It was right for 22 of 50 published cases (44%), where always saying “no selectivity” is right for 25. Of the 25 selective cases it got 6 and had 3 backwards, and it called 9 of the other 25 selective. Where all the functionals agreed it was right for 19 of 38. On 24 further cases it got 11, as does that same guess. This tests the slabs, the energies and that rule together, and says nothing of any one energy's accuracy. The simpler comparisons of rates that are given here weren't tested themselves, and neither they nor the methods' agreement should be read as a forecast of whether or where a film grows. Each surface is one small, ideal patch, which is taken to stay as it is. A rate is that of the most reactive site that was found, however scarce, so a face with few such sites can seem as reactive as one with many. Steps, grain boundaries, dirt, later reactions, the precursor's decomposition in the gas and the growth of nuclei are left out, so a ratio of first steps' rates isn't a film's selectivity. This method's transition states missed our check against measurements: r²SCAN+rVV10 put 18 of 19, mostly of small molecules on silicon and metals, lower against the gas than experiments do, and was off by 0.38 eV on average (76% of their mean size, or 3.7 decades in a rate at 250 °C), and rev-vdW-DF2 by 0.30 eV (59%). A second check judged r²SCAN+rVV10's mean errors by pass marks that we fixed beforehand. Its measurements are mostly of small molecules, and its desorptions mostly of weakly bound ones, near 200 K. The 55 free-energy barriers to desorption from metals were 22% off, mostly too high, which passes, but is no better than guessing one value for all (rev-vdW-DF2 was 30% off, mostly too low, and misses). Without Au and Ag r²SCAN+rVV10's error is 32%, which would miss. The 31 on bare oxides and graphite were 18% off, which passes (rev-vdW-DF2 was 29% off, and misses). The 20 prefactors of desorption were 1.5 decades off, mostly too high, which only just passes, but is no better than guessing one value for all. The 16 free-energy barriers to a first reaction on metals were 26% off, mostly too low, which misses (rev-vdW-DF2 was 26% off, mostly too low, and misses). The 14 free-energy barriers to a layer's decomposition on metals were 51% off, mostly too high, which misses, and is no better than guessing one value for all (rev-vdW-DF2 was 50% off, and misses). The worst was four times too high, in a perfect layer that left its fragments no free site, and 3 more layers gave no value. The 10 chances that a precursor reacts at a collision were 4.2 decades off, too high in 8, which misses, and is no better than guessing one value for all (rev-vdW-DF2 was 4.0 decades off, too high in 8, and misses). About half of those references are our estimates from the dose that saturates a face, whereas the calculation is for its best site. The 12 chances that H₂ or CH₄ reacts at a collision with a metal were 1.6 decades off, too high in 12, which passes (rev-vdW-DF2 was 1.0 decades off, too high in 10, and passes). The 43 full layers' densities were 27% off, which misses. On metals the outcome was right for 42 of 43 molecules that react on heating, and 18 of 27 that leave whole, which misses. Another 5 of its slowest cases hadn't ended. No rate was checked for a precursor of Mo, Ru or Hf, on a native oxide, or for any precursor on a layer. The SiOCH slab may not be in its lowest form. ", "definitions": "Energies are electronic ones, in eV, with no zero-point term. A binding energy, a top and a reaction energy count from the surface and the molecule apart, and are negative where they lie lower. A reaction's top is its highest saddle, or what stands in for one, and its products may lie higher still. Its barrier is that top above the whole molecule's bound state, as it's given. No barrier was searched between that state and the gas or a path's start, so the desorption barrier is taken as the binding's size. A reaction's values are those of the site where its path was followed, and its product may lie lower at another. A table of the fastest reaction's rates takes each method's own fastest at each temperature. But on a layer each reaction's way in from the gas was followed too, and gives the top where it's the harder step. A star marks what is bound to the surface, and ·H a molecule or ligand that has taken up a hydrogen.", "rates": {"about": "Rates are by transition-state theory, from each named method's energies on r²SCAN+rVV10's structures, with a value for each temperature. The spread is the range of the methods' logarithms. rev-vdW-DF2 and optB88-vdW are close kin, so their agreement shows little. Gases are ideal, with their translation, rigid rotation, symmetry number and spin. Calculated vibrations are r²SCAN+rVV10's harmonic ones, of the whole molecule and of the surface's light atoms that it engages. A small imaginary one counts as real, and any under 50 cm⁻¹ is raised to that. Estimated vibrations come from a rule of ours, which turns a gas's rigid motions into soft vibrations and is fitted to calculated ones, so their prefactors are only typical ones. On 919 calculated states, most of them outside that fit, it misses the free energy's thermal part by 12% on average (about 13-fold in a rate at 280 °C), and by far more with bulky ligands, so it's shifted to match a like calculated state where there is one. For a bulky precursor that is bonded or reacting on an insulator's layer, that shift instead comes from fits of ours to how tightly its structure is held, made on about 4,000 calculated states. With each face left out in turn, they miss those states' thermal part by 5% on average (about threefold in a rate at 250 °C). They're less sure in the most crowded states, and at a top that is no saddle. On a conductor's layer the same fits are used, and are less sure, since they were made on insulators. They're corrected there by half of their mean miss on the clean face, for that precursor or else for others. Every site is taken to cover 0.2 nm², to match the calculated one, to ignore its neighbours and to trap each molecule that strikes it while it's empty. Desorption follows from that by detailed balance. “At once” marks a constant over kT/h, about 10¹³ s⁻¹, where this theory fails and no spread is given. A reaction's rate is how fast an unreacted site is converted for good, if that were its only reaction. A product can fall back until its by-product leaves, or until a further step uses it up, which is assumed to take a second. Only the time that a site spends unreacted is counted, so a rate can exceed that step's. An H atom that splits off an arriving molecule on a metal is assumed not to return. The rate includes the wait for a molecule, so it can't exceed the collisions, and methods that all reach that limit may still differ on the barrier. Tunnelling, other conformers and a weakly bound molecule's free gliding are left out, so the spread isn't the whole error. These are single steps on an ideal face, and not rates of growth.", "celsius": [150, 250, 350], "pressures_Pa": {"precursor": 10, "inhibitor": 100}}, "surfaces": {"WC(0001)": {"is": "bare WC(0001), ending in W", "work_function_eV": {"r²SCAN+rVV10": 5.17}}, "SiOCH": {"is": "methylated amorphous SiO₂ (a model of SiOCH), with 2.8 Si–CH₃ and 1.4 OH per nm²", "note": "This is one patch of 1.5 nm² of one glass, whose sites differ from each other and from other patches'. It has strained small rings, and hollows about 5 Å deep. Its methyls are all on top, where a real low-k film also has them inside, and often pores.", "slab's_band_edges_from_the_vacuum_eV": {"r²SCAN+rVV10": {"highest_filled": -7.73, "lowest_empty": -1.43}, "HSE06-D3(BJ)": {"highest_filled": -8.57, "lowest_empty": -1.24}}}}, "precursor_on_the_clean_surfaces": {"WC(0001)": {"cell": "0.88 nm², 84 atoms before the gas, 3×3 k-points and 510 eV", "doubts": ["Some of these results are doubtful; see the notes after them."], "whole_molecule": {"held_by": "2 bonds between its Ru and the face's W and 9 bonds between its C and the face's W", "shortest_distances_Å": {"its Ru to the face's W": 2.64, "its C to the face's W": 2.2}, "its_most_stretched_bond": "Ru–C, by 48%", "bader_charge_of_the_bound_molecule_e": -2.18, "binding_energy_eV": {"r²SCAN+rVV10": -3.23, "rev-vdW-DF2": -3.03, "optB88-vdW": -2.89, "spread": "0.34 eV (11%)"}, "vibrations": "calculated", "desorption": {"log10_prefactor_per_second_at_250_C": 18.9, "log10_rate_constant_per_second": {"r²SCAN+rVV10": [-21.7, -13.9, -8.7], "rev-vdW-DF2": [-19.3, -12.0, -7.0], "optB88-vdW": [-17.7, -10.7, -6.0], "spread": [4.0, 3.2, 2.7]}}}, "fastest_reaction_by_r²SCAN+rVV10_at_250_C": {"equation": "Ru(EtCp)₂ → C₁₄H₁₇Ru* + H*, by C–H scission", "doubts": ["Some of these results are doubtful; see the notes after them."], "sort": "scission of one of its C–H bonds", "lengths_at_its_top_Å": {"C–H, parting": 1.48}, "bader_charge_of_the_gas's_atoms_at_its_end_e": -2.8, "vibrations": "calculated", "log10_prefactor_per_second_at_250_C": 14.1, "notes_on_the_results": {"doubts": ["On its path the molecule comes near its periodic image, so the values include that contact."]}}, "log10_rate_of_the_fastest_reaction_per_site_per_second": {"r²SCAN+rVV10": [4.2, 4.1, 4.1], "rev-vdW-DF2": [4.2, 4.1, 4.1], "optB88-vdW": [4.2, 4.1, 4.1], "spread": [0.0, 0.0, 0.0]}, "notes_on_the_results": {"doubts": ["The bound molecule comes within 2.2 Å of its periodic image, so its energy includes that contact.", "The bound molecule has a bond far longer than in the gas (Ru–C, by 48%), so it's only loosely called whole. Its binding, and the barriers that count from it, are those of a molecule that has already opened or partly come apart."]}}, "SiOCH": {"cell": "1.45 nm², 109 atoms before the gas, 1×1 k-points and 540 eV", "whole_molecule": {"held_by": "no bond or hydrogen bond, going by distances", "shortest_distances_Å": {"its C to the face's H": 2.1}, "bader_charge_of_the_bound_molecule_e": 0.03, "binding_energy_eV": {"r²SCAN+rVV10": -0.84, "rev-vdW-DF2": -0.77, "optB88-vdW": -1.1, "HSE06-D3(BJ)": -0.97, "ωB97M-V": -0.9, "spread": "0.33 eV (39%)"}, "vibrations": "calculated", "desorption": {"log10_prefactor_per_second_at_250_C": 17.3, "log10_rate_constant_per_second": {"r²SCAN+rVV10": [8.6, 10.3, 11.4], "rev-vdW-DF2": [9.3, 10.9, 11.9], "optB88-vdW": [5.5, 7.8, 9.3], "HSE06-D3(BJ)": [7.0, 9.0, 10.3], "ωB97M-V": [7.8, 9.6, 10.8], "spread": [3.8, 3.1, 2.6]}}}, "fastest_reaction_by_r²SCAN+rVV10_at_250_C": {"equation": "O–H* + Ru(EtCp)₂ → O–Ru(EtCp)* + EtCpH", "doubts": ["Some of these results are doubtful; see the notes after them."], "sort": "exchange of its EtCp with the face's O–H", "lengths_at_its_top_Å": {"O–H, parting": 1.24, "H–C, forming": 1.35, "Ru–O, forming": 2.17}, "barrier_eV": {"r²SCAN+rVV10": 2.02, "rev-vdW-DF2": 1.98, "optB88-vdW": 1.91, "HSE06-D3(BJ)": 2.21, "ωB97M-V": 2.35, "spread": "0.44 eV (22%)"}, "reaction_energy_with_the_by_product_in_the_gas_eV": {"r²SCAN+rVV10": 1.98, "rev-vdW-DF2": 1.89, "optB88-vdW": 1.57, "HSE06-D3(BJ)": 1.96, "ωB97M-V": 2.02, "spread": "0.45 eV (23%)"}, "desorption_barrier_of_the_by_product_eV": {"r²SCAN+rVV10": 1.73, "rev-vdW-DF2": 1.62, "optB88-vdW": 1.71, "HSE06-D3(BJ)": 1.57, "ωB97M-V": 1.57, "spread": "0.16 eV (9%)"}, "vibrations": "calculated", "log10_prefactor_per_second_at_250_C": 12.2, "notes_on_the_results": {"doubts": ["A stretch of its way has no located saddle, and a higher one may lie there."]}}, "log10_rate_of_the_fastest_reaction_per_site_per_second": {"r²SCAN+rVV10": [-18.6, -14.5, -11.5], "rev-vdW-DF2": [-17.8, -13.6, -10.9], "optB88-vdW": [-13.9, -10.6, -8.3], "HSE06-D3(BJ)": [-18.7, -14.3, -11.4], "ωB97M-V": [-19.5, -15.1, -12.5], "spread": [5.6, 4.5, 4.2]}}}, "inhibitor_on_the_clean_surfaces": {"WC(0001)": {"cell": "0.88 nm², 84 atoms before the gas, 3×3 k-points and 510 eV", "whole_molecule": {"held_by": "7 bonds between its C and the face's W and 1 bond between its N and the face's W", "shortest_distances_Å": {"its C to the face's W": 2.21, "its N to the face's W": 2.29}, "its_most_stretched_bond": "C–C, by 5%", "bader_charge_of_the_bound_molecule_e": -1.01, "binding_energy_eV": {"r²SCAN+rVV10": -3.31, "rev-vdW-DF2": -3.13, "optB88-vdW": -2.92, "spread": "0.39 eV (12%)"}, "vibrations": "calculated", "desorption": {"log10_prefactor_per_second_at_250_C": 19.4, "log10_rate_constant_per_second": {"r²SCAN+rVV10": [-20.0, -12.4, -7.3], "rev-vdW-DF2": [-17.8, -10.7, -5.9], "optB88-vdW": [-15.3, -8.6, -4.2], "spread": [4.7, 3.8, 3.1]}}}, "fastest_reaction_by_r²SCAN+rVV10_at_250_C": {"equation": "aniline → NHPh* + H*, by N–H scission", "doubts": ["Some of these results are doubtful; see the notes after them."], "sort": "scission of its N–H bond", "lengths_at_its_top_Å": {"N–H, parting": 1.42}, "bader_charge_of_the_gas's_atoms_at_its_end_e": -1.82, "vibrations": "calculated", "log10_prefactor_per_second_at_250_C": 13.4, "notes_on_the_results": {"doubts": ["By r²SCAN+rVV10 at 250 °C its H could return within a second, so its rate holds only if that H is carried off."]}}, "log10_rate_of_the_fastest_reaction_per_site_per_second": {"r²SCAN+rVV10": [3.9, 5.2, 5.3], "rev-vdW-DF2": [4.6, 5.3, 5.3], "optB88-vdW": [4.3, 5.3, 5.3], "spread": [0.7, 0.1, 0.0]}, "other_reactions": [{"equation": "aniline → C₆H₆N* + H*, by C–H scission", "doubts": ["Some of these results are doubtful; see the notes after them."], "notes_on_the_results": {"doubts": ["Its reaction energy is that of a lower form of the product, to which no way was calculated."]}}]}, "SiOCH": {"cell": "1.45 nm², 109 atoms before the gas, 1×1 k-points and 540 eV", "whole_molecule": {"held_by": "1 hydrogen bond between its N and the face's H and 1 hydrogen bond between its H and the face's O", "shortest_distances_Å": {"its N to the face's H": 1.87, "its H to the face's O": 2.24}, "bader_charge_of_the_bound_molecule_e": 0.06, "binding_energy_eV": {"r²SCAN+rVV10": -0.93, "rev-vdW-DF2": -0.91, "optB88-vdW": -1.13, "HSE06-D3(BJ)": -1.05, "ωB97M-V": -0.98, "spread": "0.22 eV (24%)"}, "vibrations": "calculated", "desorption": {"log10_prefactor_per_second_at_250_C": 17.6, "log10_rate_constant_per_second": {"r²SCAN+rVV10": [7.8, 9.7, 10.9], "rev-vdW-DF2": [8.1, 9.9, 11.1], "optB88-vdW": [5.4, 7.8, 9.3], "HSE06-D3(BJ)": [6.3, 8.5, 9.9], "ωB97M-V": [7.2, 9.2, 10.5], "spread": [2.7, 2.1, 1.8]}}}, "fastest_reaction_by_r²SCAN+rVV10_at_250_C": {"equation": "aniline → NHPh* + H*, by N–H scission, opening one of the face's Si–O bonds", "doubts": ["Some of these results are doubtful; see the notes after them."], "sort": "scission of its N–H bond", "lengths_at_its_top_Å": {"N–H, parting": 1.48, "O–Si, parting": 1.95, "H–O, forming": 1.08, "N–Si, forming": 1.84}, "bader_charge_of_the_gas's_atoms_at_its_end_e": -0.11, "barrier_eV": {"r²SCAN+rVV10": 1.51, "rev-vdW-DF2": 1.56, "optB88-vdW": 1.6, "HSE06-D3(BJ)": 1.48, "ωB97M-V": 1.52, "spread": "0.12 eV (8%)"}, "top_eV": {"r²SCAN+rVV10": 0.58, "rev-vdW-DF2": 0.65, "optB88-vdW": 0.48, "HSE06-D3(BJ)": 0.43, "ωB97M-V": 0.53, "spread": "0.22 eV (38%)"}, "vibrations": "calculated", "log10_prefactor_per_second_at_250_C": 12.2, "notes_on_the_results": {"doubts": ["By r²SCAN+rVV10 at 250 °C its product mostly falls back, so its rate rests on the assumed further step, and would be higher if that is quicker."]}}, "log10_rate_of_the_fastest_reaction_per_site_per_second": {"r²SCAN+rVV10": [-7.3, -8.1, -7.2], "rev-vdW-DF2": [-9.6, -8.7, -7.4], "optB88-vdW": [-7.5, -7.0, -5.9], "HSE06-D3(BJ)": [-6.1, -7.3, -6.7], "ωB97M-V": [-6.7, -7.5, -7.1], "spread": [3.5, 1.7, 1.5]}, "other_reactions": [{"equation": "OH* + aniline → NHPh* + H₂O", "r²SCAN+rVV10": {"top_eV": 0.83, "reaction_energy_with_the_by_product_in_the_gas_eV": 0.24}}]}}, "inhibitor_layers": {"WC(0001)": {"form": "a layer of C₆H₆N from aniline, held by C–W and N–W bonds (aniline → C₆H₆N* + ½ H₂)", "doubts": ["Some of these results are doubtful; see the notes after them."], "molecules_in_the_cell": 3, "molecules_per_nm2": 3.4, "height_Å": 4.4, "bonds_to_the_face": {"N–W": {"for_each_molecule": 0.7, "mean_Å": 2.32}, "C–W": {"for_each_molecule": 6.7, "mean_Å": 2.35}}, "share_of_the_face_hidden_from_above": 0.97, "widest_opening_from_above_Å": 0.6, "widest_opening_with_one_missing_Å": 3.8, "energy_of_adding_the_first_eV": {"r²SCAN+rVV10": -2.32, "rev-vdW-DF2": -2.15, "optB88-vdW": -1.93, "spread": "0.39 eV (17%)"}, "notes_on_the_results": {"doubts": ["By r²SCAN+rVV10's rates aniline → C₆H₆N* + ½ H₂ (by scission of its N–H bond) is likelier than this form, but left much more of the face open in the potential's search."]}}, "SiOCH": {"form": "a layer of C₆H₆N and H from aniline, held by N–Si bonds, in which each molecule has opened one of the face's own bonds (aniline → C₆H₆N* + H*)", "doubts": ["Some of these results are doubtful; see the notes after them."], "height_Å": 5.3, "bonds_to_the_face": {"N–Si": {"for_each_molecule": 1.0, "mean_Å": 1.73}}, "hydrogen_bonds": {"the face's O–H to its N": {"for_each_molecule": 0.2, "mean_Å": 1.81}}, "share_of_the_face_hidden_from_above": 0.88, "widest_opening_from_above_Å": 2.2, "widest_opening_with_one_missing_Å": 3.1, "face's_protons_left_in_the_cell": {"O–H": 8}, "energy_of_adding_the_first_eV": {"r²SCAN+rVV10": -0.95, "rev-vdW-DF2": -0.88, "optB88-vdW": -1.04, "HSE06-D3(BJ)": -1.04, "ωB97M-V": -0.98, "spread": "0.16 eV (17%)"}, "notes_on_the_results": {"doubts": ["By r²SCAN+rVV10 this form wouldn't be taken up in 100 s at 100 Pa and then stay for a second, between 100 and 300 °C, so the layer may not form.", "Its first molecule's energy is -0.95 eV in r²SCAN+rVV10, where the separate calculation of its reactions on the clean face gave -0.54, at another site or in another pose or cell.", "The layer with a hole lies 0.5 eV above the best packing of as many molecules, and one of its face's atoms is 3.3 Å from its place on the clean face. So the hole may be more reactive than a site that was never filled."]}}}, "precursor_on_a_full_layer": {"SiOCH": "It wasn't calculated, since this layer isn't shown to stay at any of these temperatures, by any of the methods."}, "precursor_on_a_layer_with_one_molecule_missing": {"WC(0001)": {"cell": "0.88 nm², with 110 atoms in the slab and its layer, 2×2 k-points and a cutoff of 510 eV", "doubts": ["Some of these results are doubtful; see the notes after them."], "not_searched": ["No further reaction was searched, since in the learned potential the precursor reacts freely with the face itself."], "whole_molecule": {"held_by": "no bond or hydrogen bond, going by distances", "shortest_distances_Å": {"its H to the face's W": 2.83}, "height_of_its_Ru_above_the_undisturbed_layer's_highest_heavy_atom_Å": 1.8, "bader_charge_of_the_bound_molecule_e": -0.05, "binding_energy_eV": {"r²SCAN+rVV10": -1.3, "rev-vdW-DF2": -1.21, "optB88-vdW": -1.54, "spread": "0.33 eV (25%)"}, "vibrations": "estimated", "desorption": {"log10_prefactor_per_second_at_250_C": 18.2, "log10_rate_constant_per_second": {"r²SCAN+rVV10": [4.0, 6.8, 8.6], "rev-vdW-DF2": [5.1, 7.7, 9.3], "optB88-vdW": [1.3, 4.5, 6.7], "spread": [3.8, 3.2, 2.6]}}}, "fastest_reaction_by_r²SCAN+rVV10_at_250_C": {"equation": "Ru(EtCp)₂ → C₁₄H₁₇Ru* + H*, by C–H scission", "doubts": ["Some of these results are doubtful; see the notes after them."], "sort": "scission of one of its C–H bonds", "lengths_at_its_top_Å": {"C–H, parting": 1.54}, "vibrations": "estimated", "log10_prefactor_per_second_at_250_C": 11.9, "notes_on_the_results": {"doubts": ["By r²SCAN+rVV10 at 250 °C its H could return within a second, so its rate holds only if that H is carried off."]}}, "log10_rate_of_the_fastest_reaction_per_site_per_second": {"r²SCAN+rVV10": [4.2, 4.1, 3.7], "rev-vdW-DF2": [4.2, 3.9, 3.2], "optB88-vdW": [4.2, 4.1, 4.0], "spread": [0.0, 0.2, 0.8]}, "notes_on_the_results": {"doubts": ["The bound precursor comes within 2.9 Å of its periodic image, so its energy includes that contact."]}}, "SiOCH": "It wasn't calculated, since this layer isn't shown to stay at any of these temperatures, by any of the methods."}, "run_times": {"about": "Measured hours of all the calculations that this pair draws on, most of which other records share. A card is a GPU.", "programs": ["dft", "dft", "PET-MAD-S 1.6.0", "simple-dftd3 1.7"], "r²SCAN+rVV10": {"core_hours": 667.82, "card_hours": 0.04}, "rev-vdW-DF2": {"core_hours": 50.8}, "optB88-vdW": {"core_hours": 57.47}, "HSE06-D3(BJ)": {"core_hours": 0.24, "card_hours": 0.1}, "ωB97M-V": {"core_hours": 0.56, "card_hours": 0.22}, "searches, and other runs": {"core_hours": 383.32, "card_hours": 0.21}}}